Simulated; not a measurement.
{"formula": "Ba2Ag4Ga3Ge", "space_group": "P-4m2", "property": "relaxed structure and formation energy", "method": {"name": "r²SCAN", "program": "dft", "known_error": "On alloys and other crystals with few anions or none in our tests, it missed measured formation enthalpies by 0.05 eV per atom and volumes by 1.5% on average. Its competing phases and elements may have used any of our builds. Put on one zero, their energies agreed within 0.13 meV per atom in nine of ten, but about one magnetic run in fifty ended in another state."}, "notes": ["A learned potential took the relaxation's first steps, and DFT finished it. No distortion of lower symmetry was looked for, except any that an order of spins or orbitals brings, so the crystal may be unstable against one.", "The hull is built from a list of measured and predicted phases of these elements, in the same method. Most of those were relaxed by a learned potential and then loosely by DFT, which in a few left the potential's cell as it was.", "In our tests the cohesive energies of 22 transition metals missed by 0.4 eV per atom on average, and a compound carries its elements' errors in proportion.", "The states at the Fermi level are averaged over about 0.1 eV.", "A label such as Ag1 counts that element's sites, in the structure's order.", "The formation energy is relative to bcc Ba, fcc Ag, α-Ga and diamond Ge.", "Our list of phases has no other structure of this formula, so none was compared."], "values": {"formation_energy_eV_per_atom": -0.291, "energy_above_hull_meV_per_atom": 91, "cohesive_energy_eV_per_atom": 3.09, "band_gap_eV": 0.0, "states_at_fermi_level_per_eV_per_atom": 0.59, "unenhanced_sommerfeld_coefficient_mJ_per_K2_per_mol_of_atoms": 1.38, "density_g_per_cm3": 6.99, "volume_Å3_per_atom": 23.48, "magnetic_order": "none", "dimensions_of_bonding": 3, "is_polar": false, "nearest_neighbours_Å": {"Ag–Ga": 2.66, "Ag–Ge": 2.72, "Ba–Ga": 3.49}, "neighbours": {"Ba": "6 Ga (2 at 3.49 and 4 at 3.65 Å), 2 Ge at 3.49 Å and 8 Ag (4 at 3.55 and 4 at 3.59 Å)", "Ag1 and Ag2": "4 Ga at 2.66 Å, 4 Ag at 3.34 Å and 4 Ba at 3.59 Å", "Ag3": "3 Ga (1 at 2.70 and 2 at 2.72 Å), 2 Ge at 2.72 Å and 4 Ba at 3.55 Å", "Ga1": "4 Ag at 2.72 Å, 4 Ge at 3.34 Å and 4 Ba at 3.49 Å", "Ga2": "5 Ag (4 at 2.66 and 1 at 2.70 Å) and 4 Ba at 3.65 Å", "Ge": "4 Ag at 2.72 Å, 4 Ga at 3.34 Å and 4 Ba at 3.49 Å"}, "lowest_mixture_of_other_formulas": [{"formula": "Ba2Ga3Ge", "space_group": "Fmmm", "share_of_atoms": 0.6, "formation_energy_eV_per_atom": -0.638, "structure_is_from": "OQMD"}, {"formula": "Ag", "share_of_atoms": 0.4}], "energy_above_that_mixture_meV_per_atom": 91}, "structure": {"cell": {"a": 4.722, "c": 10.532}, "sites": [["Ba", "2g", 0, 0.5, 0.2565], ["Ag", "1a", 0, 0, 0], ["Ag", "1b", 0.5, 0.5, 0], ["Ag", "2g", 0, 0.5, 0.6283], ["Ga", "1c", 0.5, 0.5, 0.5], ["Ga", "2g", 0, 0.5, 0.8847], ["Ge", "1d", 0, 0, 0.5]], "relaxed_in": "r²SCAN", "before_relaxation": {"source": "a calculated one from the Alexandria database", "space_group": "P-4m2", "cell": {"a": 4.704, "c": 10.898}, "sites": [["Ba", "2g", 0, 0.5, 0.2547], ["Ag", "1a", 0, 0, 0], ["Ag", "1b", 0.5, 0.5, 0], ["Ag", "2g", 0, 0.5, 0.6287], ["Ga", "1c", 0.5, 0.5, 0.5], ["Ga", "2g", 0, 0.5, 0.8801], ["Ge", "1d", 0, 0, 0.5]]}}, "notes_on_the_results": {"notes": ["No lower state came from starting with parallel or opposed spins."]}, "run_times": {"relaxation_and_ground_state": ["The learned potential PET-MAD, first guess at the structure, which DFT may not use (10 atoms): 11 s on 4 vCPUs (AMD EPYC).", "r²SCAN single point, 10 runs: from 12 s (10 atoms, 128 k-points, light settings) to 81 s (20 atoms, 64 k-points, spin-polarised, light settings) on 4 vCPUs (AMD EPYC), summing to 6.2 min.", "r²SCAN single point (20 atoms, 64 k-points, spin-polarised, light settings): 41 s on 16 vCPUs (AMD EPYC).", "r²SCAN relaxation (10 atoms, 192 k-points, 6 steps): 13 s on 16 vCPUs (AMD EPYC).", "r²SCAN single point with band energies (10 atoms, 196 k-points, bands at 121 k-points): 26 s on 16 vCPUs (AMD EPYC).", "Together these used 47 vCPU-minutes."]}}